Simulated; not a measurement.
{"formula": "YZrTi", "space_group": "Pmmn", "property": "orbital make-up of the electronic states", "method": {"name": "r²SCAN, with Löwdin's projections of the states", "program": "our DFT code", "known_error": "In our tests on 61 crystals, our DFT code and VASP agreed within 0.05 eV on a centre and 1 point on a share nine times in ten, but another choice of orbitals often changes a share by 10 to 60% of itself, and typically moves a centre by 0.1 eV, or by 0.3 for an early metal's d and 0.7 for a metal's p."}, "notes": ["Our DFT code projects the states on free atoms' orbitals, made orthogonal by Löwdin's method, and our own script averages over energy, so counts and shares are approximate.", "A shell's centre is the mean energy of the middle 80% of its filled states, over all its element's atoms, and its marks are the means around their 10% and 90% points. Its count includes its share of the bonds, so a formally empty shell has one too.", "Energies are from the Fermi level, and states are counted down to −17 eV. A shell may have gaps between its marks, so its centre is a mean and needn't be a level. Weight in a distant band can pull a mark far out, and the centre too.", "Densities of states are of both spins, and are converged to about 5%, except beside narrow peaks and in dips. Those at the Fermi level are averaged over about 0.1 eV, so beside a steep edge they take in its tail.", "The rest of the states lies in shells that aren't named, such as most elements' outer s, or in no orbital, as between the atoms. Most metals' empty p shells aren't projected on, so their neighbours' counts and shares take in part of that weight.", "The d shell of Y is wide enough to take in part of the neighbours' states, so its weight in the filled states and at the Fermi level can be too high."], "caution": "The crystal's structure or ground state is in some doubt; see the notes after the results.", "structure": {"origin_choice": 2, "cell": {"a": 3.229, "b": 5.056, "c": 8.863}, "sites": [["Y", "2a", 0.25, 0.25, 0.118], ["Zr", "2a", 0.25, 0.25, 0.7283], ["Ti", "2b", 0.25, 0.75, 0.5487]], "relaxed_in": "r²SCAN", "starting_structure": "a calculated one from the Alexandria database"}, "values": {"filled_shells": {"Y 4d": {"electrons_per_atom": 2.2, "centre_eV": -1.26, "lower_mark_eV": -2.4, "upper_mark_eV": -0.3}, "Zr 4d": {"electrons_per_atom": 3.2, "centre_eV": -1.27, "lower_mark_eV": -2.4, "upper_mark_eV": -0.4}, "Ti 3d": {"electrons_per_atom": 2.8, "centre_eV": -1.19, "lower_mark_eV": -2.2, "upper_mark_eV": -0.4}}, "states_at_the_fermi_level_per_eV_per_atom": 0.34, "mean_states_per_eV_per_atom_in_ranges_from_the_fermi_level": {"−1.5 to 0 eV": 1.28, "−0.3 to 0 eV": 0.74, "0 to 0.3 eV": 0.62, "0 to 1.5 eV": 1.61}, "shares_at_the_fermi_level_percent": {"Zr 4d": 35, "Ti 3d": 30, "Y 4d": 22, "the rest": 13}, "states_at_the_fermi_level_per_eV_per_atom_of_its_element": {"Y 4d": 0.23, "Zr 4d": 0.35, "Ti 3d": 0.31}}, "ground_state": {"method": "r²SCAN", "program": "our DFT code", "energy_above_hull_meV_per_atom": 137, "magnetic_order": "antiferromagnetic"}, "notes_on_the_results": {"notes": ["Within 1.5 eV of the Fermi level the density of states, per eV and atom and averaged over about 0.1 eV, is highest (2.28) at +0.80 eV. Within 1.5 eV of the Fermi level it is lowest (0.33) at −0.05 eV.", "The remaining notes are on the crystal's structure and ground state.", "Only some starts reach its moments, and DFT often gives such a metal moments that the real one lacks, so this one's may not be real.", "In its magnetic order, a distortion shifts atoms by up to 0.02 Å, which is averaged out in the structure that is given."]}, "run_times": {"this_property": ["Our DFT code, r²SCAN single point with density of states, 2 runs (12 atoms, 168 k-points, 1,040-point k-mesh for the density of states, spin-polarised): 51 to 68 s each on 16 vCPUs (AMD EPYC)."]}}